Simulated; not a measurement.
{"formula": "Li4NiSbO6", "space_group": "C2", "property": "effective masses", "method": {"name": "r²SCAN+U without spin–orbit coupling or phonons, as the bare bands' conductivity masses, averaged over each edge's carriers at 300 K", "program": "The DFT code and BoltzTraP2 26.3.1"}, "notes": ["A carrier's mass is the harmonic mean over directions.", "The distance to the next band is the least at one k-point, among the states within 0.1 eV of the edge.", "The moments are held in their order, which a real crystal may have lost at 300 K. Another order, even of nearly the same energy, can halve or double a heavy mass.", "These masses can depend strongly on the U, and with the same U two codes differed by a quarter in one of our tests. Real carriers in such a crystal may hop as small polarons, which are left out.", "The remaining notes are on the crystal's structure and ground state.", "In our tests on oxides, the gap in r²SCAN with a U missed measured ones by 0.5 eV on average, and was about as often too wide as too narrow.", "r²SCAN+U can choose the wrong magnetic order, or give one to a crystal that really has none."], "caution": "Some of these results are doubtful; see the notes after them.", "values": {"electron_mass_mₑ": 7.0, "electron_masses_by_direction_mₑ": {"along b": 3.8, "at 15° from the normal to the ab plane": 7.1, "at 15° from a": 37}, "electron_density_of_states_mass_mₑ": 11, "effective_density_of_conduction_states_at_300_K_per_cm3": 8.8e+20, "distance_to_the_next_conduction_band_of_its_spin_eV": 1.58, "hole_mass_mₑ": 14, "hole_masses_by_direction_mₑ": {"at 8° from [10−1]": 10, "at 8° from [101]": 13, "along b": 23}, "hole_density_of_states_mass_mₑ": 12, "effective_density_of_valence_states_at_300_K_per_cm3": 1e+21, "distance_to_the_next_valence_band_of_its_spin_eV": 0.62}, "structure": {"cell": {"a": 5.148, "b": 8.712, "c": 5.149, "beta": 110.32}, "sites": [["Li", "2a", 0, 0, 0], ["Li", "2a", 0, 0.3274, 0], ["Li", "2a", 0, 0.6956, 0], ["Li", "2b", 0, 0.168, 0.5], ["Ni", "2b", 0, 0.835, 0.5], ["Sb", "2b", 0, 0.4989, 0.5], ["O", "4c", 0.2151, 0.6729, 0.7286], ["O", "4c", 0.2561, 0.8462, 0.2567], ["O", "4c", 0.2564, 0.49, 0.2825]], "relaxed_in": "r²SCAN+U (U = 2.4 eV on Ni)", "starting_structure": "a calculated one from the Open Quantum Materials Database"}, "ground_state": {"method": "r²SCAN+U", "program": "dft", "energy_above_hull_meV_per_atom": 0, "magnetic_order": "antiferromagnetic"}, "notes_on_the_results": {"notes": ["The gap of these bands, 1.01 eV, is well under HSE06's, 2.52, but HSE06 can overstate the gaps of such compounds, so either may be the nearer.", "The magnetic cell is twice as large as the crystal's primitive cell. That folds the bands, so the next band can be the same one, brought from another wavevector.", "The remaining notes are on the crystal's structure and ground state.", "The search for the ground state also went on from the structure and moments of another calculation of this crystal, which had ended lower than its usual starts, and whose times aren't counted here. That calculation began from its own structure, in space group C2, which may have been a measured one."], "on_the_method": {"known_error": "We have no test on magnets or on bands as narrow as its electrons' and holes', whose masses depend strongly on the functional and the U, and whose real carriers often hop as small polarons."}}, "run_times": {"this_property": ["r²SCAN+U single point with band energies, 5 runs (24 atoms, 196 k-points, spin-polarised): from 22 s (bands at 1 k-point) to 3.1 min (bands at 299 k-points) on 16 vCPUs (Intel Xeon), summing to 7.0 min.", "BoltzTraP2, band interpolation and Boltzmann transport (24 atoms, 4 bands, 337 irreducible k-points): 6 s on 4 vCPUs (AMD EPYC).", "Together these used 1.9 vCPU-hours."]}}